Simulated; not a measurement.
{"formula": "IrBr3", "space_group": "C2/m", "property": "lattice thermal conductivity", "of": {"temperature_K": 600}, "method": {"name": "the phonons' Boltzmann equation with three-phonon, four-phonon and isotope scattering, and wave-like tunnelling between branches, on forces from r²SCAN+rVV10", "program": "The DFT code, phono3py 4.13 and FourPhonon 1.3, with our own scripts for the force constants", "known_error": "In our test of r²SCAN+rVV10 near 300 K on 14 crystals of layers or chains, and none of molecules, it was typically a factor of 1.4 from the measured value, and mostly too high."}, "notes": ["The conductivity is a mean over directions, for the perfect lattice as it is at 0 K, whether or not that survives to this temperature.", "The force constants were fitted to the forces in 178 randomly displaced supercells, with Born charges found by perturbation theory with r²SCAN.", "Across weak bonds the value is the least sure: in three layered crystals, other random supercells moved it by 11 to 24%, and the ratio of the best direction to the worst by up to 37%.", "The strongest bonds set the cubic forces' share, which says little of a loosely held atom.", "The carriers' medians are weighted by the heat that each mode carries, and that of the free path needn't be the product of the other two. These medians follow whichever modes still carry the heat, so more scattering can raise them.", "The carriers' speed along a direction is only its part that way, and the figures that name no direction are of the mean.", "Branches are counted from the lowest at each wavevector.", "The phonons' mesh has 1,210 wavevectors, and a listed mode's share of the heat is that of all its equivalent wavevectors together. The modes nearest Γ also stand for the longer waves that the mesh misses, so their shares, and those of the lowest frequencies, depend on the mesh.", "Tunnelling between branches is in the conductivity, and is left out of the shares of the heat and of the medians.", "An element's sites are numbered in the order in which the structure lists them.", "Wavevectors q are in the reciprocal axes of the conventional cell.", "The values leave out spin–orbit coupling.", "The remaining notes are on the crystal's structure and ground state.", "In our tests on compounds of Rh, Ir, Pd, Pt or Au with oxygen or a halogen, the gap in r²SCAN+rVV10 was typically 30 to 50% narrower than HSE06's, which may itself be too wide."], "values": {"conductivity_W_per_m_K": 3.0, "conductivity_by_axis_W_per_m_K": {"a": 4.3, "b": 4.2, "c": 0.91}, "principal_conductivities_W_per_m_K": [0.53, 4.2, 4.3], "isotopically_pure_conductivity_W_per_m_K": 3.1, "conductivity_in_100_nm_grains_W_per_m_K": 2.2, "conductivity_by_axis_within_one_100_nm_grain_W_per_m_K": {"a": 3.1, "b": 3.1, "c": 0.65}, "frequency_below_which_heat_is_carried_in_100_nm_grains_cm-1": {"50%": 44, "90%": 97}, "percent_of_heat_by_the_lowest_three_branches_in_100_nm_grains": 71, "lattice_thermal_diffusivity_mm2_per_s": 2.0, "isochoric_heat_capacity_MJ_per_m3_K": 1.56, "heat_carriers": {"median_free_path_nm": 24, "median_speed_km_per_s": 1.8, "median_lifetime_ps": 12, "percent_of_heat_capacity_that_carries_half_the_heat": 2.4}, "heat_carriers_along_the_best_direction": {"median_speed_km_per_s": 1.6, "median_lifetime_ps": 11, "percent_of_heat_capacity_that_carries_half_the_heat": 1.6}, "heat_carriers_along_the_worst_direction": {"median_speed_km_per_s": 1.0, "median_lifetime_ps": 20, "percent_of_heat_capacity_that_carries_half_the_heat": 0.3}, "frequency_below_which_heat_is_carried_cm-1": {"50%": 39, "90%": 90}, "percent_of_heat_by_frequency_cm-1": {"0 to 20": 18, "20 to 40": 34, "40 to 60": 23, "60 to 80": 10, "80 to 100": 10, "100 to 120": 4, "over 120": 1}, "percent_of_heat_by_branch": {"1": 14, "2": 24, "3": 39, "4": 7, "5": 1, "6": 5, "7 to 24": 10}, "modes_that_carry_the_most_heat": [{"branch": 3, "at": "q = (1/11, 0, 0)", "equivalent_wavevectors": 2, "frequency_cm-1": 16, "speed_km_per_s": 3.2, "lifetime_ps": 100, "percent_of_heat": 2.2}, {"branch": 3, "at": "q = (1/11, 0, −1/11)", "equivalent_wavevectors": 2, "frequency_cm-1": 16, "speed_km_per_s": 3.1, "lifetime_ps": 92, "percent_of_heat": 1.8}, {"branch": 3, "at": "q = (0, 1/5, 0)", "equivalent_wavevectors": 2, "frequency_cm-1": 20, "speed_km_per_s": 3.3, "lifetime_ps": 60, "percent_of_heat": 1.7}, {"branch": 3, "at": "q = (0, 1/5, 1/11)", "equivalent_wavevectors": 4, "frequency_cm-1": 21, "speed_km_per_s": 3.1, "lifetime_ps": 41, "percent_of_heat": 1.6}, {"branch": 3, "at": "q = (1/11, 1/5, 0)", "equivalent_wavevectors": 4, "frequency_cm-1": 25, "speed_km_per_s": 3.2, "lifetime_ps": 33, "percent_of_heat": 1.3}, {"branch": 2, "at": "q = (0, 1/5, 0)", "equivalent_wavevectors": 2, "frequency_cm-1": 11, "speed_km_per_s": 1.8, "lifetime_ps": 140, "percent_of_heat": 1.2}, {"branch": 3, "at": "q = (1/11, 1/5, −1/11)", "equivalent_wavevectors": 4, "frequency_cm-1": 26, "speed_km_per_s": 3.1, "lifetime_ps": 30, "percent_of_heat": 1.1}, {"branch": 2, "at": "q = (1/11, 0, 0)", "equivalent_wavevectors": 2, "frequency_cm-1": 9, "speed_km_per_s": 1.8, "lifetime_ps": 170, "percent_of_heat": 1.1}], "heat_capacity_weighted_anharmonic_linewidth_percent_of_frequency": 1.8, "cubic_forces_at_classical_thermal_displacements_percent_of_harmonic": 23, "four_phonon_percent_of_heat_carrying_phonons_scattering": 14, "tunnelling_percent_of_conductivity": 3}, "structure": {"cell": {"a": 6.35, "b": 11.003, "c": 6.318, "beta": 108.43}, "sites": [["Ir", "4g", 0, 0.1666, 0], ["Br", "4i", 0.2229, 0, 0.2334], ["Br", "8j", 0.2473, 0.3252, 0.2315]], "relaxed_in": "r²SCAN+rVV10", "starting_structure": "a calculated one from the Materials Project"}, "ground_state": {"method": "r²SCAN+rVV10", "program": "dft", "energy_above_hull_meV_per_atom": 0, "magnetic_order": "none"}, "notes_on_the_results": {"notes": ["The direction of the lowest principal value lies along the normal to a and b.", "The conductivity would be 19% higher without four-phonon scattering, and 8% lower in the relaxation-time approximation.", "Our own correction for the longest sound waves, which phono3py's mesh samples poorly, gives 8% of the conductivity.", "The grains' walls are taken to scatter every phonon. The conductivity in grains includes 0.09 W/(m K) of tunnelling, which was calculated again with the walls' scattering added to the modes' widths. The values by axis within one grain include tunnelling.", "By the fitted force constants, the lowest optical mode at Γ is 81 cm⁻¹, with 100% of its kinetic energy on Br (98% on Br2); and the lowest mode of the waves that double the cell, at q = (0, 0, 1/2), is 17 cm⁻¹, moving the atoms mostly along b, with 55% of its kinetic energy on Br (37% on Br2 and 18% on Br1) and 45% on Ir. Under 40 cm⁻¹ the fit can be off by tens of cm⁻¹, and can hide a weak instability. A mode can be low because its atoms are heavy, so these shares needn't show which atom is held most loosely.", "A separate calculation of its harmonic spectrum, by frozen waves, found no imaginary mode at its own wavevectors."]}, "run_times": {"this_property": ["Drawing of randomly displaced supercells: 1 s on 4 vCPUs (AMD EPYC).", "r²SCAN+rVV10 single point, 142 runs: from 6 s (32 atoms, 12 k-points) to 18 s (40 atoms, 16 k-points) on 16 vCPUs (AMD EPYC), summing to 24 min.", "r²SCAN+rVV10 single point, 40 runs (24 atoms): from 13 s (9 k-points) to 22 s (12 k-points) on 4 vCPUs (AMD EPYC), summing to 11 min.", "r²SCAN DFPT permittivity and Born charges with their ground state (8 atoms, 80 k-points, further k-points of its own for the field's response): 17 s on 16 vCPUs (AMD EPYC).", "phono3py and FourPhonon, phonon Boltzmann transport with three-phonon scattering and randomly sampled four-phonon processes, after a fit of force constants to given forces (8 atoms, 1,210 three-phonon q-points): 7.2 min on 16 vCPUs (AMD EPYC).", "Together these used 9.0 vCPU-hours."]}}